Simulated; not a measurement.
{"series": "Exchange of hydroxide, oxide or water for NO₃⁻, and a proton, to give Zr(IV) with 1 × nitrate, at a net charge of q", "what_changes": "the net charge q, by protons", "about": "These values are gathered from the members' own records, and the series may have further members that aren't given here. A pair of members is compared in the methods that have both. The methods disagree on it if two put it in opposite orders, each by more than any stated margin, and it's otherwise too close to tell if one is within that margin. Signs are counted likewise. A percentage is null where the mean size is within the margin. Agreement between methods doesn't show that they're right.", "quantities": [{"quantity": "log₁₀ K of exchange, with 12 outer waters", "methods_and_checks": ["Single points in def2-TZVPD and SMD water, with any CCSD(T) in a local approximation (DLPNO) and near its basis limit, on B3LYP-D4's structures and vibrations of the lowest forms that a learned potential proposed, at 25 °C. Any CCSD(T) has ωB97M-V's outer waters. All methods share their arrangements, which scatter by about 6 kJ/mol a solute, so small differences between members may be chance. We found too few measured constants of this sort to check it. As a rough guide, this is the check of our binding constants. Against 553 binding constants that were measured, or follow from measured constants, ωB97M-V's values with 12 outer waters were 2.5 powers of ten off on average (50% of their mean size), with a mean error of +1.8."], "members": [{"member": "q = +2", "note": "[Zr(OH)₂(H₂O)₆]²⁺ + NO₃⁻ + H⁺ ⇌ [Zr(NO₃)(OH)(H₂O)₅]²⁺ + 2 H₂O.", "ωB97M-V": 1.7, "PBE0-D3(BJ)": 3.9, "r²SCAN-D4": 2.0, "CCSD(T)": 3.9}, {"member": "q = 0", "note": "[Zr(OH)₄(H₂O)₂] + NO₃⁻ + H⁺ ⇌ [Zr(NO₃)(OH)₃(H₂O)₂] + H₂O.", "ωB97M-V": 1.1, "PBE0-D3(BJ)": 0.9, "r²SCAN-D4": -0.6, "CCSD(T)": 2.0}], "agreement": {"margin": 0.5, "all methods": {"on_each_member's_sign": {"agree": 1, "disagree": 1}, "on_each_pair's_order": {"agree": 1, "disagree": 0}}, "PBE0-D3(BJ) against ωB97M-V": {"on_each_member's_sign": {"agree": 2, "disagree": 0}, "on_each_pair's_order": {"agree": 1, "disagree": 0}, "mean_difference": 1.0, "mean_absolute_difference_as_percent_of_the_mean_size": 85.7, "mean_absolute_difference_in_changes_between_members_as_percent_of_their_mean_size": 400.0}, "r²SCAN-D4 against ωB97M-V": {"on_each_member's_sign": {"agree": 1, "disagree": 1}, "on_each_pair's_order": {"agree": 1, "disagree": 0}, "mean_difference": -0.7, "mean_absolute_difference_as_percent_of_the_mean_size": 71.4, "mean_absolute_difference_in_changes_between_members_as_percent_of_their_mean_size": 333.3}, "CCSD(T) against ωB97M-V": {"on_each_member's_sign": {"agree": 2, "disagree": 0}, "on_each_pair's_order": {"agree": 1, "disagree": 0}, "mean_difference": 1.55, "mean_absolute_difference_as_percent_of_the_mean_size": 110.7, "mean_absolute_difference_in_changes_between_members_as_percent_of_their_mean_size": 216.7}}}, {"quantity": "log₁₀ K of exchange, with no outer waters", "methods_and_checks": ["Single points in def2-TZVPD and SMD water, with any CCSD(T) in a local approximation (DLPNO) and near its basis limit, on B3LYP-D4's structures and vibrations of the lowest forms that a learned potential proposed, at 25 °C. Each species' form was chosen by ωB97M-V, allowing for outer waters, and so needn't be its lowest without them, or in another method. We found too few measured constants of this sort to check it. As a rough guide, this is the check of our binding constants. Against 553 binding constants that were measured, or follow from measured constants, ωB97M-V's values with no outer waters were 9.3 powers of ten off on average (185% of their mean size), with a mean error of +9.3."], "members": [{"member": "q = +2", "note": "[Zr(OH)₂(H₂O)₆]²⁺ + NO₃⁻ + H⁺ ⇌ [Zr(NO₃)(OH)(H₂O)₅]²⁺ + 2 H₂O.", "ωB97M-V": 1.6, "PBE0-D3(BJ)": 4.2, "r²SCAN-D4": 3.5, "LC-ωPBE-D3(BJ)": 4.6, "CCSD(T)": 5.5}, {"member": "q = 0", "note": "[Zr(OH)₄(H₂O)₂] + NO₃⁻ + H⁺ ⇌ [Zr(NO₃)(OH)₃(H₂O)₂] + H₂O.", "ωB97M-V": 3.5, "PBE0-D3(BJ)": 6.3, "r²SCAN-D4": 5.5, "LC-ωPBE-D3(BJ)": 6.0, "CCSD(T)": 6.0}], "agreement": {"margin": 0.5, "all methods": {"on_each_member's_sign": {"agree": 2, "disagree": 0}, "on_each_pair's_order": {"agree": 0, "disagree": 0, "too_close_to_tell": 1}}, "PBE0-D3(BJ) against ωB97M-V": {"on_each_member's_sign": {"agree": 2, "disagree": 0}, "on_each_pair's_order": {"agree": 1, "disagree": 0}, "mean_difference": 2.7, "mean_absolute_difference_as_percent_of_the_mean_size": 105.9, "mean_absolute_difference_in_changes_between_members_as_percent_of_their_mean_size": 10.5}, "r²SCAN-D4 against ωB97M-V": {"on_each_member's_sign": {"agree": 2, "disagree": 0}, "on_each_pair's_order": {"agree": 1, "disagree": 0}, "mean_difference": 1.95, "mean_absolute_difference_as_percent_of_the_mean_size": 76.5, "mean_absolute_difference_in_changes_between_members_as_percent_of_their_mean_size": 5.3}, "LC-ωPBE-D3(BJ) against ωB97M-V": {"on_each_member's_sign": {"agree": 2, "disagree": 0}, "on_each_pair's_order": {"agree": 1, "disagree": 0}, "mean_difference": 2.75, "mean_absolute_difference_as_percent_of_the_mean_size": 107.8, "mean_absolute_difference_in_changes_between_members_as_percent_of_their_mean_size": 26.3}, "CCSD(T) against ωB97M-V": {"on_each_member's_sign": {"agree": 2, "disagree": 0}, "on_each_pair's_order": {"agree": 0, "disagree": 0, "too_close_to_tell": 1}, "mean_difference": 3.2, "mean_absolute_difference_as_percent_of_the_mean_size": 125.5, "mean_absolute_difference_in_changes_between_members_as_percent_of_their_mean_size": 73.7}}}, {"quantity": "the product's shortest bond from the centre to that ligand, in Å", "methods_and_checks": ["B3LYP-D4 in C-PCM water, with no outer waters. Each species' form was chosen by ωB97M-V, allowing for outer waters, and so needn't be its lowest without them, or in another method."], "members": [{"member": "q = +2", "note": "In [Zr(NO₃)(OH)(H₂O)₅]²⁺.", "B3LYP-D4": 2.278}, {"member": "q = 0", "note": "In [Zr(NO₃)(OH)₃(H₂O)₂].", "B3LYP-D4": 2.297}]}]}